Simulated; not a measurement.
{"formula": "Hg2CdTe2S", "space_group": "Cmc2_1", "property": "piezoelectric response", "method": {"name": "r²SCAN+rVV10, from the Berry phases and stresses of strained cells, the Born charges and the vibrations at Γ, at 0 K, with the response to a field in r²SCAN", "program": "dft", "known_error": "In our tests of r²SCAN on three crystals like wurtzite, d₃₃ was 2 to 20% from the measured one, and a soft crystal's coefficients, or those whose electrons' and atoms' parts largely cancel, can be much further off."}, "notes": ["The coefficients are the independent ones of one domain, in Voigt's notation, with x along a and y in the plane of a and b. e is for a held strain, and d for a free crystal.", "The values leave out spin–orbit coupling.", "The remaining notes are on the crystal's structure and ground state.", "The ground state's two gaps alone don't show whether spin–orbit coupling has inverted the bands.", "With spin–orbit coupling a gap in r²SCAN+rVV10 is usually too narrow, unless the bands are inverted, so it needn't be nearer the real one than the gap without."], "caution": "Some of these results are doubtful; see the notes after them.", "structure": {"cell": {"a": 13.361, "b": 7.68, "c": 7.307}, "sites": [["Hg", "8b", 0.1575, 0.1805, 0], ["Cd", "4a", 0, 0.3595, 0.4562], ["Te", "8b", 0.1608, 0.1709, 0.6125], ["S", "4a", 0, 0.3436, 0.1097]], "relaxed_in": "r²SCAN+rVV10", "starting_structure": "a calculated one from the Alexandria database"}, "values": {"largest_longitudinal_e_C_per_m2": null, "largest_longitudinal_d_pC_per_N": null, "largest_shear_d_pC_per_N": null, "size_of_hydrostatic_d_pC_per_N": null, "largest_longitudinal_g_mV_m_per_N": null, "largest_thickness_coupling_k2_percent": null, "largest_shear_thickness_coupling_k2_percent": null, "largest_clamped_film_e31f_C_per_m2": null, "largest_harvesting_figure_GPa": null, "e_C_per_m2": null, "d_pC_per_N": null}, "ground_state": {"method": "r²SCAN+rVV10", "program": "dft", "energy_above_hull_meV_per_atom": 56, "magnetic_order": "none"}, "notes_on_the_results": {"notes": ["The numbers that follow are only as calculated, and are too unsure to count as results. In r²SCAN+rVV10 the least direct gap is only 0.21 eV, under our limit of 0.3 eV, below which the response to a field may not be converged.", "Piezoelectric stress coefficients, with x along a and y in the plane of a and b: e₁₅ = 0.11, e₂₄ = 0.14, e₃₁ = 0.09, e₃₂ = 0.01 and e₃₃ = −0.15 C/m². Strain coefficients, for a free crystal, as calculated but too unsure to count: d₁₅ = 10.5, d₂₄ = 12.4, d₃₁ = 2.9, d₃₂ = −0.1 and d₃₃ = −2.9 pC/N.", "Elastic constants, with the atoms free and no field: C₁₁ = 68.0, C₁₂ = 41.8, C₁₃ = 33.9, C₂₂ = 65.5, C₂₃ = 34.2, C₃₃ = 82.4, C₄₄ = 11.3, C₅₅ = 10.8 and C₆₆ = 12.7 GPa.", "The longitudinal e is largest in size along c, at −0.15 C/m². Of that, +0.95 comes from the electrons with the atoms held, and −1.10 from the atoms' shifts, to which the vibration at 115 cm⁻¹ (66% Te and 26% Hg, by kinetic energy) gives −0.70.", "A plate's most nearly longitudinal thickness vibration has a coupling k² of up to 0.2%, with the plate's normal along c. Along it, the static permittivity with the cell held is 18.2, and the stiffness against stretching is 82 GPa. A shear thickness vibration's k² is up to 1.2%, with the normal along b. Its motion is along (x, y, z) = (0.00, 0.00, 1.00), with an e of 0.14 C/m² in size and a stiffness at zero field of 11.3 GPa. The static permittivity along that normal is 16.7.", "In a film that its substrate holds in the plane, the transverse coefficient e₃₁,f, which is the charge on its faces for a stretch in the plane, is up to 0.23 C/m² in size, with the film's normal along (x, y, z) = (0.00, 0.90, 0.44). With that normal, e₃₁,f is −0.23 C/m² for a stretch along (x, y, z) = (0.00, −0.44, 0.90), against −0.01 for one across that. Of the −0.23, +0.86 comes from the electrons with the atoms held, and −1.09 from the atoms' shifts. The harvesting figure e₃₁,f²/ε is up to 0.4 GPa, with the normal along (x, y, z) = (0.00, 0.90, 0.43), where the film's relative permittivity is 17.0.", "In size, the largest longitudinal d is 4.7 pC/N, along (x, y, z) = (0.85, 0.00, 0.52). The largest voltage coefficient g of a plate with electrodes on its faces, which is d over the free crystal's permittivity, both along its normal, is 31.2 mV m/N, along (x, y, z) = (0.86, 0.00, 0.51). The largest shear coefficient of any cut is 12.4 pC/N in size, with the field along b, and the shear in a plane that contains the field. The hydrostatic coefficient, which is the polarisation that an equal pressure on all sides gives, is 0.2 pC/N in size. For a field along the polar axis, in whichever sense gives the larger result, the least of the three principal strain coefficients is −2.9 pC/N.", "The electrons' and the atoms' parts largely cancel, so e and the figures that follow from it are rough.", "The remaining notes are on the crystal's structure and ground state.", "In r²SCAN+rVV10, a gap as narrow as this crystal's is often half the real one, or less."]}, "run_times": {"this_property": ["r²SCAN+rVV10 finite-difference Γ-point phonons with their ground state (12 atoms, 5×5×5 k-mesh): 5.0 min on 16 vCPUs (AMD EPYC).", "r²SCAN DFPT permittivity and Born charges with their ground state (12 atoms, 5×5×5 k-mesh, 648-point k-mesh for the density and further k-points of its own for the field's response): 3.1 min on 16 vCPUs (AMD EPYC).", "r²SCAN+rVV10 single point with Berry-phase polarisation, 7 runs (12 atoms, 252 k-points): 2.0 to 4.8 min each on 16 vCPUs (AMD EPYC), summing to 18 min.", "Together these used 7.0 vCPU-hours."]}}